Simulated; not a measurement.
{"formula": "SrCa3F8", "space_group": "Pm-3m", "property": "electric field gradients and quadrupole couplings", "method": {"name": "r²SCAN", "program": "dft", "known_error": "In our tests on 74 crystals, 83 quadrupole couplings of various elements lay typically 10% from the measured ones, and within 25% four times in five, though small ones can be far off."}, "notes": ["The gradients are for atoms at rest. Vzz is the tensor's principal value of largest size. A coupling is the size of eQVzz/h, for the isotope's tabulated quadrupole moment Q (Stone, IAEA, INDC(NDS)-0833, 2021).", "The remaining notes are on the crystal's structure and ground state.", "The gap of a halide in r²SCAN is typically 25 to 35% too narrow, by our tests."], "structure": {"cell": {"a": 5.531}, "sites": [["Sr", "1a", 0, 0, 0], ["Ca", "3c", 0, 0.5, 0.5], ["F", "8g", 0.2561, 0.2561, 0.2561]], "relaxed_in": "r²SCAN", "starting_structure": "a calculated one from the Alexandria database"}, "values": {"sites": {"Sr": {"Vzz_1e21_V_per_m2": 0.0}, "Ca": {"Vzz_1e21_V_per_m2": -0.83, "asymmetry": 0.0, "Vzz_axis": "along ⟨100⟩", "isotope": "43Ca", "quadrupole_coupling_size_MHz": 0.82, "highest_NQR_line_MHz": 0.176}, "F": {"Vzz_1e21_V_per_m2": -1.17, "asymmetry": 0.0}}}, "ground_state": {"method": "r²SCAN", "program": "dft", "energy_above_hull_meV_per_atom": 13, "magnetic_order": "none"}, "notes_on_the_results": {"notes": ["Among the atoms of Ca, Vzz lies along 3 different directions."]}, "run_times": {"this_property": ["r²SCAN single point with electric field gradients (12 atoms, 256 k-points): 4 s on 4 vCPUs (AMD EPYC)."]}}